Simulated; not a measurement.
{"formula": "Zn3P2", "space_group": "P4_2/nmc", "property": "the band gap in LAK, TASK, mTASK or HLE17, semilocal stand-ins for a hybrid", "method": {"name": "a meta-GGA made for gaps, starting from the crystal as relaxed in r²SCAN", "program": "VASP 6.6.1", "settings": {"functional": "HLE17"}, "run_in": "HLE17", "in_general": "Each meta-GGA is self-consistent on the ground state's structure and magnetic order, without spin–orbit coupling. Against measured gaps, our mean signed errors for s–p semiconductors and for insulators over 4.5 eV were: TASK +0.1 and −0.5 eV, mTASK +0.4 and +0.5, LAK −0.2 and −2.4, HLE17 −0.3 and −1.7, and r²SCAN −0.6 and −2.5. All were low for oxides with empty d shells, and TASK averaged −0.7 in oxides and fluorides. VASP gives the levels, and our own scripts find the band edges. Any check in GPAW calls Libxc through a wrapper of our own for LAK and HLE17, and makes some of its PAW files afresh.", "caveats": ["HLE17's authors scaled its exchange and correlation empirically, partly to match semiconductors' measured band gaps, and this crystal may have been among those used."]}, "values": {"band_gap_in_HLE17_in_eV": 1.01, "excess_of_the_least_direct_gap_over_the_band_gap_in_HLE17_in_eV": 0}, "structure": {"origin_choice": 2, "cell": {"a": 8.03, "c": 11.336}, "sites": [["Zn", "8g", 0.25, 0.0335, 0.1354], ["Zn", "8g", 0.25, 0.5029, 0.3972], ["Zn", "8g", 0.25, 0.5336, 0.8568], ["P", "4c", 0.75, 0.25, 0.0029], ["P", "4d", 0.25, 0.25, 0.4957], ["P", "8f", 0.0038, 0.9962, 0.25]], "relaxed_in": "r²SCAN", "starting_structure": "a measured one from the Crystallography Open Database"}, "notes_on_the_results": {"notes": ["Band gap in HLE17, by VASP, on the structure that r²SCAN gave: 1.01 eV, direct, at Γ.", "Band gap in r²SCAN itself, by our DFT code in the ground state: 0.68 eV, direct, at Γ."]}, "run_times": {"this_calculation": ["VASP, HLE17 ground state and band-edge search (40 atoms, 36 k-points): 25 min on 16 vCPUs (Intel Xeon)."]}}